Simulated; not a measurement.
{"formula": "AgCuCd2F8", "space_group": "P-1", "property": "electric field gradients and quadrupole couplings", "method": {"name": "r²SCAN+U (U = 3 eV on Cu)", "program": "dft", "known_error": "In our tests on 74 crystals, none a known magnet or with a U, 83 quadrupole couplings lay typically 10% from the measured ones, but small ones can be far off, and in four salts with nearly degenerate d orbitals Fe's Mössbauer splittings were mostly 1.6 to 3 times too large."}, "notes": ["The gradients are for atoms at rest. Vzz is the tensor's principal value of largest size. A coupling is the size of eQVzz/h, for the isotope's tabulated quadrupole moment Q (Stone, IAEA, INDC(NDS)-0833, 2021). A site's number counts its element's sites in the structure's order.", "The gradients are those of the magnetic state, whose order, uneven filling of the orbitals or slight distortion can give a site a gradient or an asymmetry that the structure's symmetry forbids. Where it makes a site's atoms differ, the largest is given. An NQR line leaves out the hyperfine field of that order, which would split it.", "The remaining notes are on the crystal's structure and ground state.", "r²SCAN+U can choose the wrong magnetic order, or give one to a crystal that really has none.", "Where Cu is beyond divalent, the gap and the moments can be false: r²SCAN with a U gave both to LaCuO₃, whose films are paramagnetic metals (Wang et al., arXiv:2504.07369, 2025)."], "caution": "The crystal's structure or ground state is in some doubt; see the notes after the results.", "structure": {"cell": {"a": 3.851, "b": 5.3, "c": 7.704, "alpha": 82.82, "beta": 88.93, "gamma": 82.64}, "sites": [["Ag", "1a", 0, 0, 0], ["Cu", "1b", 0, 0, 0.5], ["Cd", "2i", 0.4966, 0.4889, 0.2566], ["F", "2i", 0.0525, 0.2702, 0.775], ["F", "2i", 0.0576, 0.2223, 0.2917], ["F", "2i", 0.4152, 0.7623, 0.4724], ["F", "2i", 0.4525, 0.7464, 0.9733]], "relaxed_in": "r²SCAN+U (U = 3 eV on Cu)", "starting_structure": "a calculated one from the Alexandria database"}, "values": {"sites": {"Ag": {"Vzz_1e21_V_per_m2": -15.2, "asymmetry": 0.37}, "Cu": {"Vzz_1e21_V_per_m2": -17.8, "asymmetry": 0.15, "Vzz_axis": "at 90° to its shortest bond (to F)", "isotope": "63Cu", "quadrupole_coupling_size_MHz": 94.5, "highest_NQR_line_MHz": 47.4}, "Cd": {"Vzz_1e21_V_per_m2": 2.0, "asymmetry": 0.69}, "F1": {"Vzz_1e21_V_per_m2": 7.29, "asymmetry": 0.79}, "F2": {"Vzz_1e21_V_per_m2": 7.21, "asymmetry": 0.56}, "F3": {"Vzz_1e21_V_per_m2": 7.06, "asymmetry": 0.64}, "F4": {"Vzz_1e21_V_per_m2": 8.1, "asymmetry": 0.61}}}, "ground_state": {"method": "r²SCAN+U", "program": "dft", "energy_above_hull_meV_per_atom": 31, "magnetic_order": "ferrimagnetic"}, "notes_on_the_results": {"notes": ["By Löwdin's projections, Cu's d orbitals hold 9.16 electrons, and dxy + dx²−y² − (dxz + dyz)/2 − dz² is −0.76, with z along the axis of Vzz. These counts move charge from anions to cations, so they compare only between sites with like neighbours, and to about 0.03 electron. A positive imbalance makes Vzz more positive, but uneven p orbitals, which aren't counted, often outweigh it.", "The remaining notes are on the crystal's structure and ground state.", "The electrons with a U may settle in several states, and this is the lowest that a search found in this cell.", "The crystal has moments on Ag, which has no U, and in our tests on such compounds the gap in r²SCAN+U was typically a third of HSE06's."]}, "run_times": {"this_property": ["r²SCAN+U single point with electric field gradients (12 atoms, 280 k-points, spin-polarised): 48 s on 16 vCPUs (Intel Xeon).", "r²SCAN+U single point (12 atoms, 280 k-points, spin-polarised): 60 s on 16 vCPUs (Intel Xeon).", "Together these used 29 vCPU-minutes."]}}